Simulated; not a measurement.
{"material": "GaN with compensating vacancies on 2.08% of the cation sites and compensating vacancies on 2.08% of the N sites, stress-free", "wanted": "its permittivity, stiffness and piezoelectric constants", "series": ["Wurtzites with 1 anion vacancy and 1 cation vacancy, in a cell of 48 formula units, stress-free: the host changes", "GaN with n anion vacancies and n cation vacancies, in a cell of 48 formula units, stress-free: the number n changes"], "method": "Plane-wave PAW DFT in our DFT code, at 0 K, in a neutral periodic cell of 48 formula units, Ga47N47, with a smooth cutoff centred at 570 eV (510 in HSE06). Structures were searched with the learned potential PET-MAD, and relaxed on the forces of r²SCAN+rVV10. Vacancies and guest anions are on the lowest sites that a search of the stress-free phase found. The cell's a and c are relaxed, and it keeps its hexagonal shape. Values in r²SCAN, PBEsol, LDA and HSE06 are each relaxed again in that functional, on its own lattice. Gaps are between the last filled and the first empty level on four k-points that include Γ, after a search for lower electronic states. Optical permittivities and Born charges are by perturbation theory, on k-points that our DFT code refines. The ions' harmonic response, the stiffness and the Berry phases are by finite differences on a shifted 2×2×2 k-mesh, and in HSE06 on those four points.", "definitions": "Permittivities are relative and at fixed strain, stiffnesses are at fixed field, and piezoelectric constants are the proper ones. All are those of one domain, with no part from moving walls, hopping defects or a change of phase. Axis 3 is c, from a cation to the anion that it bonds along c, and the tensors are averaged about it. d33f = e33/C33 and e31f = e31 − e33·C13/C33 are a clamped film's, kt² = e33²/(e33² + ε₀·ε33·C33), and the sound speed is the longitudinal one at open circuit. The effective polar frequency is that at which one vibration with all the Born charges' strength would give the ions' part of the permittivity. The shifts are means along axis 3, for a field or a strain along it, and linearity is tested only there. Coordinations are Hoppe's effective ones.", "known_errors": ["Mean errors of r²SCAN+rVV10 against measurements at room temperature, with marks that were set beforehand: undoped wurtzites' stiffness, 5% on 15 values (mark 10%); undoped wurtzites' piezoelectric constants, 17% on 6 values (mark 20%); undoped wurtzites' static permittivity, 8% on 5 values (mark 15%); d33 in wurtzite alloys other than AlScN, 57% on 4 values (mark 30%), which misses; their gain in d33, 37% on 6 changes with doping (mark 50%); wurtzites' optical permittivity, 12% on 11 values (mark 10%) and 37% on 5 changes with doping (mark 50%), which misses.", "For GaN alone, the sizes were off by these amounts: static permittivity +0 to +1% (2 values); stiffness −2 to +5% (5 values); optical permittivity +1% (1 value).", "Most alloys' measured values are films' or resonators', and laboratories differ by up to about half, so that error may not all be the method's. Strained films, GaN's piezoelectric constants and hosts other than AlN, GaN and ZnO weren't checked against measurements.", "Against denser k-meshes, in three alloys, the semilocal permittivities, stiffnesses and e33 moved by 0.2% at most, and the shears' e by under 2%.", "In 8 polar cells VASP, along our DFT code's patterns of shifts, differed on average by 12.6% in the ions' part of ε33, 1.2% in e33 and 0.3% in C33.", "In 12 nitride alloys, the standard deviation between two or three quasi-random arrangements was 0 to 8% in e33, 1 to 12% in d33f and 0 to 5% in ε33."], "doubts": ["Some of these results are doubtful; see the notes after them."], "phases": {"wurtzite": {"static_permittivity_33": {"r²SCAN+rVV10": 10.95, "r²SCAN": 11.02, "PBEsol": 11.73, "LDA": 11.26, "HSE06": 10.63}, "static_permittivity_11": {"r²SCAN+rVV10": 9.83, "r²SCAN": 9.82, "PBEsol": 10.56, "LDA": 10.24, "HSE06": 9.29}, "optical_permittivity_33": {"r²SCAN+rVV10": 5.69, "r²SCAN": 5.65, "PBEsol": 6.27, "LDA": 6.06, "HSE06": 5.22}, "optical_permittivity_11": {"r²SCAN+rVV10": 5.67, "r²SCAN": 5.61, "PBEsol": 6.28, "LDA": 6.15, "HSE06": 5.13}, "e33_C_per_m2": {"r²SCAN+rVV10": 0.76, "r²SCAN": 0.7, "PBEsol": 0.71, "LDA": 0.77, "HSE06": 0.76}, "e31_C_per_m2": {"r²SCAN+rVV10": -0.49, "r²SCAN": -0.46, "PBEsol": -0.48, "LDA": -0.52, "HSE06": -0.47}, "e15_C_per_m2": {"r²SCAN+rVV10": -0.31, "r²SCAN": -0.28, "PBEsol": -0.3, "LDA": -0.33, "HSE06": -0.29}, "d33_pm_per_V": {"r²SCAN+rVV10": 2.9, "r²SCAN": 2.7, "PBEsol": 2.9, "LDA": 3.0, "HSE06": 2.9}, "d31_pm_per_V": {"r²SCAN+rVV10": -1.6, "r²SCAN": -1.5, "PBEsol": -1.7, "LDA": -1.7, "HSE06": -1.6}, "d15_pm_per_V": {"r²SCAN+rVV10": -3.6, "r²SCAN": -3.3, "PBEsol": -3.7, "LDA": -3.8, "HSE06": -3.2}, "d33f_pm_per_V": {"r²SCAN+rVV10": 2.09, "r²SCAN": 1.96, "PBEsol": 2.08, "LDA": 2.09, "HSE06": 2.09}, "e31f_C_per_m2": {"r²SCAN+rVV10": -0.68, "r²SCAN": -0.63, "PBEsol": -0.66, "LDA": -0.72, "HSE06": -0.66}, "thickness_coupling_kt2_percent": {"r²SCAN+rVV10": 1.6, "r²SCAN": 1.4, "PBEsol": 1.4, "LDA": 1.6, "HSE06": 1.7}, "C33_GPa": {"r²SCAN+rVV10": 364, "r²SCAN": 360, "PBEsol": 343, "LDA": 367, "HSE06": 362}, "C11_GPa": {"r²SCAN+rVV10": 332, "r²SCAN": 329, "PBEsol": 312, "LDA": 332, "HSE06": 335}, "C12_GPa": {"r²SCAN+rVV10": 126, "r²SCAN": 122, "PBEsol": 117, "LDA": 126, "HSE06": 124}, "C13_GPa": {"r²SCAN+rVV10": 91, "r²SCAN": 88, "PBEsol": 85, "LDA": 92, "HSE06": 91}, "C44_GPa": {"r²SCAN+rVV10": 87, "r²SCAN": 87, "PBEsol": 82, "LDA": 86, "HSE06": 90}, "sound_speed_along_c_km_per_s": {"r²SCAN+rVV10": 7.87, "r²SCAN": 7.84, "PBEsol": 7.65, "LDA": 7.81, "HSE06": 7.88}, "gap_eV": {"r²SCAN+rVV10": 0.8, "r²SCAN": 0.89, "PBEsol": 0.57, "LDA": 0.57, "HSE06": 1.82}, "lattice_constants_A": {"r²SCAN+rVV10": [3.184, 5.186], "r²SCAN": [3.191, 5.198], "PBEsol": [3.19, 5.198], "LDA": [3.16, 5.152], "HSE06": [3.193, 5.192]}, "what_explains_them_in_r²SCAN+rVV10": {"c_over_a": 1.629, "mean_u": 0.3787, "least_and_most_buckling_of_a_column_A": [0.36, 0.67], "volume_per_cation_site_A3": 22.76, "density_g_per_cm3": 5.981, "by_element": {"Ga": {"coordination": 3.9, "bond_A": 1.938, "bader_charge_e": 1.66, "born_charge_11_33_e": [2.61, 2.74], "shift_against_N_pm_per_MV_per_cm": 0.25, "shift_against_N_pm_per_percent_of_strain": 0.81}, "N": {"coordination": 3.9, "bond_A": 1.939, "bader_charge_e": -1.66, "born_charge_11_33_e": [-2.61, -2.74]}}, "largest_shear_stress_that_the_held_shape_leaves_GPa": 0.3, "vacancies'_and_guest_anions'_sites": [{"what": "cation vacancy", "bonded_sites": ["N", "N", "N", "vacancy"], "nearest_vacancy_A": 1.9}, {"what": "anion vacancy", "bonded_sites": ["Ga", "Ga", "Ga", "vacancy"], "nearest_vacancy_A": 1.9}], "effective_polar_frequency_11_33_per_cm": [548, 510], "ions'_part_of_the_permittivity_33": {"linear": 5.26, "between fields of ±1 MV/cm": 5.26}, "with_the_ions_clamped": {"e33_C_per_m2": -0.81, "C33_GPa": 438}, "ions'_part_of_e33_C_per_m2": {"linear": 1.57, "between strains of ±0.5%": 1.57}}}}, "changes": {"from": "GaN, stress-free", "the wurtzite phase's static permittivity along c": {"r²SCAN+rVV10": 0.41, "r²SCAN": 0.39, "PBEsol": 0.54, "LDA": 0.56, "HSE06": 0.35, "methods_agree_on_the_sign": "yes"}, "the wurtzite phase's e33, in C/m²": {"r²SCAN+rVV10": -0.03, "r²SCAN": -0.03, "PBEsol": -0.04, "LDA": -0.04, "HSE06": -0.01, "methods_agree_on_the_sign": "too close to tell"}, "the wurtzite phase's d33 with its plane clamped, in pm/V": {"r²SCAN+rVV10": 0.13, "r²SCAN": 0.14, "PBEsol": 0.12, "LDA": 0.11, "HSE06": 0.17, "methods_agree_on_the_sign": "yes"}, "the wurtzite phase's thickness coupling kt², in %": {"r²SCAN+rVV10": 0.0, "r²SCAN": 0.0, "PBEsol": -0.1, "LDA": -0.1, "HSE06": 0.1, "methods_agree_on_the_sign": "too close to tell"}, "the wurtzite phase's C33, in GPa": {"r²SCAN+rVV10": -40, "r²SCAN": -39, "PBEsol": -39, "LDA": -42, "HSE06": -39, "methods_agree_on_the_sign": "yes"}}, "r²SCAN+rVV10_structure_of_the_wurtzite_phase": {"cell_A": [[9.551, 0.0, 0.0], [0.0, 11.029, 0.0], [0.0, 0.0, 10.373]], "fractional_positions": {"Ga": "0.9990 0.9973 0.0017; 0.1704 0.2202 0.0131; 0.9972 0.1660 0.2533; 0.1712 0.4193 0.2497; 0.0006 0.9990 0.5017; 0.1674 0.2470 0.4970; 0.9997 0.1671 0.7505; 0.1716 0.4195 0.7075; 0.9736 0.5172 0.0129; 0.1729 0.7489 0.0004; 0.0020 0.6707 0.2521; 0.1679 0.9170 0.2507; 0.9973 0.5021 0.4966; 0.1688 0.7509 0.5005; 0.0016 0.6694 0.7498; 0.1679 0.9162 0.7518; 0.3372 0.9947 0.0002; 0.5032 0.2540 0.0006; 0.3384 0.1659 0.2522; 0.4967 0.4184 0.2458; 0.3347 0.9991 0.5012; 0.5019 0.2510 0.5007; 0.3369 0.1661 0.7497; 0.5020 0.4168 0.7538; 0.4957 0.7458 0.9988; 0.3340 0.6637 0.2452; 0.5010 0.9154 0.2501; 0.3388 0.5030 0.4896; 0.5007 0.7508 0.5000; 0.3347 0.6682 0.7547; 0.5016 0.9156 0.7511; 0.6675 0.0004 0.0016; 0.8324 0.2512 0.0023; 0.6666 0.1664 0.2511; 0.8300 0.4162 0.2522; 0.6671 0.0005 0.5010; 0.8329 0.2504 0.5019; 0.6666 0.1671 0.7521; 0.8326 0.4176 0.7510; 0.6557 0.5010 0.9999; 0.8299 0.7533 0.0009; 0.6658 0.6668 0.2497; 0.8333 0.9168 0.2516; 0.6665 0.5009 0.5006; 0.8327 0.7505 0.5009; 0.6667 0.6672 0.7503; 0.8336 0.9175 0.7498", "N": "0.0000 0.0008 0.1896; 0.1666 0.2490 0.1916; 0.9994 0.1661 0.4403; 0.1649 0.4156 0.4442; 0.0011 0.0012 0.6898; 0.1680 0.2492 0.6901; 0.0007 0.1689 0.9394; 0.9993 0.5008 0.1920; 0.1667 0.7518 0.1888; 0.0003 0.6681 0.4392; 0.1672 0.9179 0.4389; 0.9998 0.5016 0.6893; 0.1664 0.7509 0.6875; 0.0005 0.6697 0.9385; 0.1655 0.9198 0.9398; 0.3343 0.0004 0.1885; 0.5016 0.2492 0.1890; 0.3347 0.1662 0.4393; 0.5042 0.4154 0.4380; 0.3342 0.9998 0.6894; 0.5008 0.2493 0.6876; 0.3365 0.1659 0.9384; 0.5126 0.4088 0.9326; 0.3321 0.4993 0.2031; 0.5010 0.7505 0.1879; 0.3343 0.6706 0.4376; 0.5012 0.9178 0.4384; 0.3388 0.5026 0.6834; 0.5021 0.7506 0.6870; 0.3323 0.6776 0.9336; 0.5041 0.9174 0.9388; 0.6678 0.0000 0.1897; 0.8337 0.2505 0.1898; 0.6681 0.1667 0.4391; 0.8332 0.4165 0.4393; 0.6677 0.0008 0.6889; 0.8342 0.2510 0.6902; 0.6704 0.1650 0.9398; 0.8392 0.4169 0.9390; 0.6676 0.5005 0.1880; 0.8340 0.7505 0.1888; 0.6676 0.6672 0.4379; 0.8341 0.9170 0.4396; 0.6691 0.5013 0.6876; 0.8343 0.7508 0.6891; 0.6681 0.6673 0.9384; 0.8341 0.9176 0.9382"}}, "notes_on_the_results": {"doubts": ["In PBEsol and LDA the wurtzite phase's gap is under 0.6 eV, where a functional's error in the gap can weigh heavily on the responses."]}, "run_times": ["one phase's search with PET-MAD, and its r²SCAN+rVV10 relaxations in our DFT code, 2 runs (94 atoms): 454 to 743 s each on 8 vCPUs (Intel Xeon).", "r²SCAN+rVV10 relaxations and responses to fields and strains, for 1 phase, in our DFT code (94 atoms): 6,557 s on 16 vCPUs (Intel Xeon).", "the phases relaxed again in r²SCAN, in our DFT code, with steps from PET-MAD (94 atoms): 143 s on 8 vCPUs (Intel Xeon).", "r²SCAN relaxations and responses to fields and strains, for 1 phase, in our DFT code (94 atoms): 3,474 s on 16 vCPUs (AMD EPYC).", "the phases relaxed again in PBEsol, in our DFT code, with steps from PET-MAD (94 atoms): 93 s on 8 vCPUs (Intel Xeon).", "PBEsol relaxations and responses to fields and strains, for 1 phase, in our DFT code (94 atoms): 5,546 s on 16 vCPUs (AMD EPYC).", "the phases relaxed again in LDA, in our DFT code, with steps from PET-MAD (94 atoms): 60 s on 8 vCPUs (AMD EPYC 9755).", "LDA relaxations and responses to fields and strains, for 1 phase, in our DFT code (94 atoms): 5,119 s on 16 vCPUs (AMD EPYC 9755).", "HSE06 relaxations and responses to fields and strains, for 1 phase, in our DFT code (94 atoms): 8,469 s on 16 vCPUs (Intel Xeon)."]}